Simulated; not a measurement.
{"property": "segregation of a dopant, solute or vacancy to a planar fault", "host": "Pt", "host_structure": "fcc", "fault": "intrinsic stacking fault on (1 1 1)", "guest": "Sb on a site of Pt", "series": ["Guests on sites of Pt at the intrinsic stacking fault on (1 1 1) in fcc Pt"], "definition": "A segregation energy is that of the cell with the guest at a site, less that with it at the reference, 12.6 Å from the fault's middle. A negative one means that the fault binds the guest.", "method": "r²SCAN, with plane waves and PAW, in a fixed periodic cell of 132 sites, in which the faults lie 25 Å apart and the guest 9.7 Å from its images. The learned potential PET-MAD, which knows no charge, relaxed 15 starts, with the guest or its neighbours pushed off each site. r²SCAN relaxed every atom, from each ideal site, keeping each start's symmetry. The plane waves faded out smoothly about a cutoff of 570 eV, with Gaussian smearing of 0.2 eV, and energies are taken to zero width. It was relaxed on 4×4×1 k-points, and its energy is on 7×7×2. The DFT code's search for lower electronic states ran on each final structure, on the coarser mesh, and included magnetic ones. PBEsol and RPBE repeated the main sites as single points on r²SCAN's structures, at 330 and 330 eV. The structures were scaled by 0.994 for PBEsol and 1.013 for RPBE, which brings the pure host to that functional's own volume. There is no spin–orbit coupling, and no vibration or temperature. Neighbours are listed out to 3.40 Å, or to 1.22 times the nearest one's distance if that is more.", "known_errors": "No segregation energy has been checked directly. The changes that they imply in an intrinsic fault's energy missed their check against four measured alloys of Cu and Ag, with 5 to 10% of solute: all fell, as measured, but the median error was 75% (8 mJ/m²), and the three of Cu fell too far. Wider or longer cells, or denser k-meshes, moved the energies of ten substitutional solutes in nonmagnetic elemental metals by 0.005 eV (5%) on average, and at most by 0.02. Larger cells weren't tried in compounds. A search with three times the starts and no symmetry changed one of 13 cases drawn at random, none of them an interstitial, by over 0.01 eV. That was Ni in TiN, by 0.06, which can leave its site in several directions. A metal's expansion is an estimate, corrected by the finer mesh's stress and a guessed stiffness, and can differ by 0.05 Å from its relaxed structure's.", "segregation_energy_on_the_site_nearest_the_fault's_middle_eV": {"r2SCAN": -0.192, "PBEsol": -0.206, "RPBE": -0.188}, "agreement": "The methods agree on the sign. They span 0.018, or 9% of their mean size.", "sites": [{"height_ang": -1.17, "segregation_energy_eV": {"r2SCAN": -0.192, "PBEsol": -0.206, "RPBE": -0.188}, "r2SCAN": {"without_the_guest": {"stacking": "hexagonal", "neighbours_ang": "6 Pt at 2.787, 3 Pt at 2.806, 3 Pt at 2.832", "bader_charge_e": -0.01}, "neighbours_ang": "6 Pt at 2.802, 3 Pt at 2.822, 3 Pt at 2.841", "move_off_the_site_ang": 0.05, "bader_charge_e": 1.1, "segregation_on_the_coarser_mesh_eV": -0.155}}, {"height_ang": -3.46, "segregation_energy_eV": {"r2SCAN": -0.094, "PBEsol": -0.101, "RPBE": -0.093}, "r2SCAN": {"without_the_guest": {"stacking": "cubic", "neighbours_ang": "3 Pt at 2.781, 6 Pt at 2.787, 3 Pt at 2.806", "bader_charge_e": 0.01}, "neighbours_ang": "9 Pt at 2.796, 3 Pt at 2.833", "move_off_the_site_ang": 0.06, "bader_charge_e": 1.13, "segregation_on_the_coarser_mesh_eV": -0.082}}, {"height_ang": -5.73, "segregation_energy_eV": {"r2SCAN": 0.011}, "r2SCAN": {"without_the_guest": {"stacking": "cubic", "neighbours_ang": "6 Pt at 2.783, 6 Pt at 2.787", "bader_charge_e": 0.0}, "neighbours_ang": "9 Pt at 2.793, 3 Pt at 2.802", "move_off_the_site_ang": 0.01, "bader_charge_e": 1.15, "segregation_on_the_coarser_mesh_eV": -0.013}}, {"height_ang": -10.28, "segregation_energy_eV": {"r2SCAN": 0.005}, "r2SCAN": {"without_the_guest": {"stacking": "cubic", "neighbours_ang": "12 Pt at 2.787", "bader_charge_e": 0.0}, "neighbours_ang": "6 Pt at 2.795, 6 Pt at 2.801", "move_off_the_site_ang": 0.0, "bader_charge_e": 1.13, "segregation_on_the_coarser_mesh_eV": 0.0}}, {"height_ang": -12.56, "role": "the reference", "stands_at_eV": 0.0, "r2SCAN": {"without_the_guest": {"stacking": "cubic", "neighbours_ang": "12 Pt at 2.787", "bader_charge_e": 0.0}, "neighbours_ang": "6 Pt at 2.795, 6 Pt at 2.801", "move_off_the_site_ang": 0.0, "bader_charge_e": 1.14}}], "change_in_the_fault's_energy_for_each_percent_of_those_sites_mJ_per_m2": {"about": "It's an estimate for dilute guests spread at random, with no segregation. One part sums the energies on the 6 atomic planes of Pt nearest the fault, and is uncertain by about 0.7, from the reference alone. The other is from the fault's own stress, as each per cent changes the lattice by +0.094%, taken as alike along all axes.", "r2SCAN": -9.3, "its_parts": {"from_the_sites": -13.1, "from_the_lattice": 3.8}}, "relaxation_volume_at_the_reference_from_the_cell's_pressure_r2SCAN_ang3": 4.3, "clean_fault_r2SCAN": {"energy_mJ_per_m2": 336, "expansion_along_the_normal_ang": 0.08, "volume_for_each_site_ang3": 15.36}, "perfect_crystal_r2SCAN": {"space_group": "Fm-3m (225)", "unstrained_cell_to_which_the_indices_refer": {"a_ang": 3.942, "b_ang": 3.942, "c_ang": 3.942, "alpha": 90.0, "beta": 90.0, "gamma": 90.0}, "bulk_modulus_at_fixed_shape_and_sites_GPa": 271}, "structures_r2SCAN": {"about": "The atoms are those nearest the guest, in Å from it, with z along the fault's normal.", "cell_ang": [[8.361, -4.827, 0.0], [0.0, 9.655, 0.0], [0.0, 0.0, 25.116]], "at_a_height_of_-1.17_ang": ["Sb 0.000 0.000 0.000", "Pt 1.394 2.430 -0.046", "Pt 2.801 -0.008 -0.046", "Pt -1.407 -2.422 -0.046", "Pt 1.407 -2.422 -0.046", "Pt -2.801 -0.008 -0.046", "Pt -1.394 2.430 -0.046", "Pt 1.422 0.821 2.295", "Pt 0.000 -1.641 2.295", "Pt -1.422 0.821 2.295", "Pt 1.397 0.806 -2.339", "Pt 0.000 -1.613 -2.339", "Pt -1.397 0.806 -2.339", "Pt -2.777 -1.603 2.289", "Pt 2.777 -1.603 2.289", "Pt 0.000 3.207 2.289", "Pt -2.797 -1.615 -2.354", "Pt 2.797 -1.615 -2.354", "Pt 0.000 3.230 -2.354", "Pt 0.000 0.000 4.589", "Pt 4.170 2.407 -0.054", "Pt 0.000 -4.815 -0.054", "Pt -4.170 2.407 -0.054", "Pt 1.392 -4.042 2.289", "Pt -2.805 3.227 2.289", "Pt 2.783 3.218 -2.359", "Pt 4.178 0.801 -2.359", "Pt -1.395 -4.019 -2.359", "Pt 1.395 -4.019 -2.359", "Pt -4.178 0.801 -2.359"], "at_the_reference": ["Sb 0.000 0.000 0.000", "Pt 1.397 2.420 0.000", "Pt 2.795 0.000 0.000", "Pt -1.397 -2.420 0.000", "Pt 1.397 -2.420 0.000", "Pt -2.795 0.000 0.000", "Pt -1.397 2.420 0.000", "Pt 1.399 0.808 -2.288", "Pt -1.399 -0.808 2.288", "Pt 1.399 -0.808 2.288", "Pt 0.000 -1.615 -2.288", "Pt 0.000 1.615 2.288", "Pt -1.399 0.808 -2.288", "Pt 2.799 1.616 2.287", "Pt -2.799 -1.616 -2.287", "Pt 0.000 -3.232 2.287", "Pt 2.799 -1.616 -2.287", "Pt -2.799 1.616 2.287", "Pt 0.000 3.232 -2.287", "Pt 0.000 -4.827 0.000", "Pt 4.181 -2.414 0.000", "Pt -4.179 -0.800 2.284", "Pt 2.782 3.219 -2.284", "Pt -2.782 -3.219 2.284", "Pt 4.179 0.800 -2.284", "Pt -1.397 -4.019 -2.284", "Pt 2.782 -3.219 2.284", "Pt 1.397 -4.019 -2.284", "Pt 4.179 -0.800 2.284", "Pt -4.179 0.800 -2.284"]}, "run_times": ["r²SCAN relaxation of the perfect crystal, in the DFT code (1 atoms): 16 s on 8 vCPUs (AMD EPYC).", "r²SCAN relaxation of a fault, with single points of it and of the perfect crystal, in the DFT code (11 atoms): 445 s on 16 vCPUs (AMD EPYC).", "a search of a guest's sites and forms on the learned potential PET-MAD (132 atoms): 73 s on 16 vCPUs (AMD EPYC).", "r²SCAN runs of the wide cell without a guest, in the DFT code, 2 runs (132 atoms): 136 to 540 s each on 16 vCPUs (AMD EPYC, AMD EPYC 9755).", "r²SCAN relaxation and single point of a guest at one site, in the DFT code, 5 runs (132 atoms): 2,321 to 3,598 s each on 16 vCPUs (AMD EPYC 9755, Intel Xeon, Intel Xeon 6975P-C, Intel Xeon Platinum 8488C).", "PBEsol search for the perfect crystal's volume, in the DFT code (1 atoms): 5 s on 8 vCPUs (AMD EPYC).", "PBEsol single points on r²SCAN's structures, in the DFT code, 3 runs (132 atoms): 297 to 811 s each on 16 vCPUs (AMD EPYC, Intel Xeon).", "RPBE search for the perfect crystal's volume, in the DFT code (1 atoms): 5 s on 8 vCPUs (AMD EPYC).", "RPBE single points on r²SCAN's structures, in the DFT code, 3 runs (132 atoms): 910 to 3,038 s each on 16 vCPUs (AMD EPYC 9755, Intel Xeon)."]}